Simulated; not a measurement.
{"formula": "Rb4Np3O10", "space_group": "I4/mmm", "property": "magnetic ground state among collinear orders", "method": {"name": "r²SCAN+U (U = 1 eV on Np)", "program": "dft", "known_error": "Our tests don't give its error for the magnetic order of a compound of Np or Pu, and it can choose the wrong order, or give one to a crystal that really has none."}, "notes": ["The moments are spins alone, and a site's is that within a sphere whose radius is about 0.4 of its atom's shortest bond.", "A label such as Np1 counts that element's sites, in the structure's order.", "The values with spin–orbit coupling rest on a further run, with no atom moved and the spins started along c. All the others leave it out. A small change in an actinide's spin doesn't show that the coupling matters little.", "The polarisation is averaged over about 0.1 eV.", "The moments on neptunium are the spins alone, without the orbital moment, which opposes the spin and is usually as large or larger. The real moments on neptunium, and their order, may be quite different, or they may vanish."], "caution": "Some of these results are doubtful; see the notes after them.", "structure": {"cell": {"a": 4.335, "c": 31.284}, "sites": [["Rb", "4e", 0, 0, 0.2934], ["Rb", "4e", 0, 0, 0.4304], ["Np", "2a", 0, 0, 0], ["Np", "4e", 0, 0, 0.139], ["O", "4c", 0, 0.5, 0], ["O", "4e", 0, 0, 0.0763], ["O", "4e", 0, 0, 0.2], ["O", "8g", 0, 0.5, 0.1394]], "relaxed_in": "r²SCAN+U (U = 1 eV on Np)", "starting_structure": "a calculated one from the Alexandria database"}, "values": {"magnetic_order": "ferromagnetic", "kind_of_order_is_decided_in_this_method": false, "net_moment_μB_per_formula_unit": 5.0, "magnetisation_T": 0.2, "site_moments_μB": {"Np1": 2.42, "Np2": 1.04, "O1": -0.06, "O2": -0.06, "O3": -0.07, "O4": -0.07}, "spin_polarisation_at_fermi_level_percent": 100, "whole_band_gap_of_the_insulating_spin_eV": 2.29, "with_spin_orbit": {"sizes_of_spin_moments_μB": {"Np": {"from": 0.99, "to": 2.23}}, "net_spin_moment_μB_per_formula_unit": 4.72}, "without_it_on_the_same_k_points": {"sizes_of_spin_moments_μB": {"Np": {"from": 1.04, "to": 2.42}}, "net_spin_moment_μB_per_formula_unit": 5.0}, "list_of_orders": [{"order": "spins opposed in none of the Np1–Np1 pairs at 4.33 Å, none of the Np2–Np2 pairs at 4.33 Å, none of the Np1–Np2 pairs at 4.35 Å and all of the Np2–Np2 pairs at 7.59 Å", "energy_meV_per_magnetic_atom": -0.3}, {"order": "parallel spins", "energy_meV_per_magnetic_atom": 0}, {"order": "spins opposed in none of the Np1–Np1 pairs at 4.33 Å, none of the Np2–Np2 pairs at 4.33 Å, half of the Np1–Np2 pairs at 4.35 Å and all of the Np2–Np2 pairs at 7.59 Å", "energy_meV_per_magnetic_atom": 0.3}, {"order": "spins opposed in all of the Np1–Np1 pairs at 4.33 Å, all of the Np2–Np2 pairs at 4.33 Å, all of the Np1–Np2 pairs at 4.35 Å and half of the Np2–Np2 pairs at 7.59 Å", "energy_meV_per_magnetic_atom": 20}]}, "ground_state": {"method": "r²SCAN+U", "program": "dft", "energy_above_hull_meV_per_atom": 39}, "notes_on_the_results": {"notes": ["By their coarse meshes of k-points, the list's energies can be several meV off.", "The magnetic order is undecided, since the lowest states are too close to rank with confidence. One of them has opposed spins and no net moment, and the values are for another. The pairs that O bridges at over 140° are Np–O–Np at 4.34 Å (179 to 180°).", "This is the lowest state found from 12 collinear starts. The list's distances and energies, per Np, are from rougher runs with fewer k-points, on the structure relaxed from parallel spins. With the full k-points, and relaxed only where that promised a gain, the best other state lies 0.4 meV per Np higher. The list leaves out further states, from +0.8 up.", "The electrons with a U may settle in several states, and this is the lowest that a search found in this cell. A run that starts from free atoms' orbitals, with high parallel spins, ends instead in another metallic state. That lies 23 meV per atom above the lowest state that a search of the orbitals finds, with both on a starting guess that a learned potential had relaxed and DFT hadn't.", "It is a half-metal, with its gap in the minority spin.", "The crystal comes out as a metal with its U, which suits insulators: a U favours moments, and an order of charges or orbitals that would open a gap can be missed."]}}